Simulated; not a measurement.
{"formula": "BaAlCl5", "space_group": "C2/c", "property": "refractive index and optical absorption", "method": {"name": "r²SCAN+rVV10 by independent particles, moved to HSE06's gap, without excitons, local fields, phonons or spin–orbit coupling", "program": "dft", "known_error": "In our tests on 54 crystals with direct gaps over 1.2 eV, it missed the refractive index measured below the gap by 3% on average, while Abbe numbers were about a quarter too high, and absorption near the edge was often only half the measured."}, "notes": ["The onsets rest on HSE06's gap, which is too narrow in such halides, and leave out excitons, which lower a real edge and so take back part of that error. In our tests on five, that gap lay from 1.5 eV under the measured edge of absorption to 0.3 above it.", "The remaining notes are on the crystal's structure and ground state.", "The gap of a halide in r²SCAN+rVV10 is typically 25 to 35% too narrow, by our tests."], "structure": {"cell": {"a": 10.605, "b": 9.38, "c": 11.152, "beta": 118.19}, "sites": [["Ba", "4c", 0.25, 0.25, 0], ["Al", "4e", 0, 0.1918, 0.25], ["Cl", "4e", 0, 0.6624, 0.25], ["Cl", "8f", 0.1386, 0.3246, 0.2074], ["Cl", "8f", 0.1262, 0.0652, 0.4279]], "relaxed_in": "r²SCAN+rVV10", "starting_structure": "a calculated one from the Alexandria database"}, "values": {"refractive_index_at_long_wavelengths": 1.58, "electronic_permittivity": 2.49, "refractive_index_at_589_nm": 1.6, "refractive_index_at_589_nm_by_polarisation": {"at 19° from a": 1.58, "along b": 1.58, "at 47° from c": 1.62}, "birefringence_at_long_wavelengths": 0.04, "birefringence_at_589_nm": 0.044, "abbe_number": 47, "onset_of_direct_absorption_at_1_per_μm_eV": 6.29, "onset_above_band_gap_eV": 0.23, "onset_of_direct_absorption_at_10_per_μm_eV": 7.02, "direct_absorption_at_589_nm_per_μm": 0, "efficiency_of_an_ideal_solar_cell_0.5_μm_thick_by_direct_absorption_percent": 0.0}, "ground_state": {"method": "r²SCAN+rVV10", "program": "dft", "energy_above_hull_meV_per_atom": 119, "magnetic_order": "none"}, "notes_on_the_results": {"notes": ["Every transition is moved up by 0.76 eV, which makes the least direct gap 6.06 eV, as in HSE06. That is also its band gap.", "The transition across r²SCAN+rVV10's least direct gap, at Γ, is weak: its Kane energy 2|p|²/m is 0.82 eV, as a mean over polarisations. That is summed over the 2 transitions within about 0.03 eV of the lowest. The first transition at that point whose mean Kane energy is 1 eV or more lies 0.95 eV higher.", "Some polarisation reaches 1 per μm at 6.14 eV, and at 6.58 eV all of them do, a spread of 0.44 eV. The first polarisation lies along b and the last nearly perpendicular to the ab plane, 90° apart.", "Up to 13 eV, the mean ε₂, smoothed by 0.1 eV, has peaks of 3.7 at 9.6 eV and 3.3 at 11.5 eV."]}, "run_times": {"this_property": ["HSE06 single point with band energies (14 atoms, 12 k-points, bands at 4 k-points): 21 s on 16 vCPUs (Intel Xeon).", "r²SCAN+rVV10 single point with independent-particle optics (14 atoms, 36 k-points, 18-point k-mesh for the optics, 142 bands, k·p interpolation between the k-points): 99 s on 4 vCPUs (Intel Xeon).", "r²SCAN+rVV10 single point with independent-particle optics (14 atoms, 36 k-points, 1 k-point for the optics, 55 empty bands): 68 s on 4 vCPUs (Intel Xeon).", "Together these used 17 vCPU-minutes."]}}